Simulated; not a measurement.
{"subject": "GaAs with Ge on 1.56% of the As sites (3.4×10²⁰ cm⁻³)", "series": ["Dopants on 1.56% of the As sites of GaAs (3.4×10²⁰ cm⁻³)", "Ge on As in GaAs"], "host": {"name": "GaAs", "space_group": "F-43m", "conventional_vectors_ang": {"a": [5.668, 0.0, 0.0], "b": [0.0, 5.668, 0.0], "c": [0.0, 0.0, 5.668]}, "about": "Its lattice was relaxed beforehand in our DFT code, with r²SCAN.", "conduction_edge_at": "Γ", "valence_edge_at": "Γ"}, "cell": {"about": "One neutral dopant in a periodic cell with the undoped lattice, so the dopants form an ordered array, all of them substitutional, with no pairs, clusters or compensating defects. It doesn't show whether so much can be dissolved, or how much of it would be active in a real sample. In particular, one neutral dopant can't form a negative DX centre by taking another's electron.", "formula": "Ga64As63Ge", "nearest_dopants_apart_ang": 16.0, "vectors_ang": [[0.0, 11.336, 11.336], [11.336, 0.0, 11.336], [11.336, 11.336, 0.0]]}, "structure": {"method": "r²SCAN in VASP 6.6.1 (our patched build), on a k-mesh of 3×3×3, through Γ, with our own optimiser. PBEsol first relaxed 6 starts with no symmetry in a cell of 64 atoms: the dopant on its site, with its neighbours moved out or in, with a bond broken in either of two ways, and shaken. r²SCAN then relaxed the lowest few there, each with the symmetry that it nearly had, and the best once more with no symmetry and a bond stretched. The lowest, and up to three others that might be lower at this concentration, were then relaxed in this cell. A form with less symmetry is taken only if it's lower by about 0.03 eV. In r²SCAN, a dopant whose valence differs from the replaced atom's began with a moment, and unless one is given lost it, or was lower without it. A hybrid's own relaxation, which wasn't run, might trap a carrier that this leaves free.", "site": "As site, beside 4 Ga", "point_group": "-43m", "keeps_the_site's_symmetry": true, "dopant's_move_ang": 0.0, "bonds_ang": ["Ga 2.408", "Ga 2.408", "Ga 2.408", "Ga 2.408"], "the_replaced_atom's_bonds_ang": ["Ga 2.454", "Ga 2.454", "Ga 2.454", "Ga 2.454"], "atoms_near_the_dopant_ang": ["Ge 0.000 0.000 0.000", "Ga 1.390 1.390 -1.390", "Ga -1.390 -1.390 -1.390", "Ga 1.390 -1.390 1.390", "Ga -1.390 1.390 1.390", "As 2.835 2.835 -0.011", "As -2.835 -2.835 -0.011", "As 2.835 -0.011 2.835", "As 0.011 -2.835 2.835", "As -2.835 -0.011 -2.835", "As 0.011 2.835 -2.835", "As -0.011 2.835 2.835", "As -2.835 0.011 2.835", "As -2.835 2.835 0.011", "As -0.011 -2.835 -2.835", "As 2.835 0.011 -2.835", "As 2.835 -2.835 0.011"]}, "lattice_strain": {"method": "r²SCAN in VASP 6.6.1 (our patched build): the doped cell's stress, less the undoped cell's and corrected for the plane waves' cutoff and the forces left on its atoms, over the host's stiffness. This is the strain that would free the cell, to first order, averaged over the dopant's orientations. It includes the free carriers' own effect. The bands below are at the undoped lattice, and the gap's further change is the undoped host's under this strain, in r²SCAN.", "known_error": "Against measured lattices, for 17 dopants in Si, Ge, diamond, GaAs, GaSb and two oxides, the median error in the strain over the dopants' density was 0.25 Å³, or 9%, with every sign right, which passed our check. In those oxides, Nb's in SrTiO₃ was 1% too large, and Sn's in In₂O₃ 37% too small. It has no layered host.", "mean_linear_strain_percent": 0.01, "linear_strain_over_the_dopants'_density_ang3": 0.3, "gap's_further_change_eV": -0.002}, "bands": {"method": "Each method is a self-consistent run in VASP 6.6.1 (our patched build) on the structure above, with a Gaussian smearing of 0.08 eV and no spin–orbit coupling. Our own script unfolds its orbitals by projecting them on the host's Bloch states. A doped cell's band edge is where most of the weight of the host's edge state has gone, so the dopant's own states may lie in the gap beyond it. Where the dopant splits degenerate states, an edge or valley is the mean of those that fold onto one k-point of the cell. Changes are from the same cell with no dopant, and an edge's own shift is against the mean potential at the cores of the host's atoms beyond the dopant's neighbours. A share on an atom is that of the weight within all the atoms' spheres. Carriers count as free where over half of their orbital (or 35%, if that gives a whole number of them) lies on the host's few states nearest the edge, or nearly all on its nearest dozen, and the edge itself holds some. Two filled orbitals that share one such state evenly count as one. The plane waves reach 430 eV, with the PAW files As_GW, Ga_d_GW and Ge_d_GW. The undoped host's Fermi surface for that many carriers comes from fine k-meshes of its primitive cell, in the same method, at 0 K, and gives the rigid bands' values. The unfolded band's shift and slope at 4 pairs of k-points then give the values with the dopant, and those with the same carriers in a uniform background in its place. Those points lie away from the array's Bragg planes, on HSE06's surface for the nearest of 0.5, 1, 2 or 3 carriers in the cell. An ordered array also slows an orbital just by mixing in the host's states that it folds nearby, as a random alloy wouldn't. So the slope is divided by that which the same mixture of up to 14 of the nearest would have in the rigid bands. The Fermi level and the edges keep the array's repulsion between those states, except among nearly level ones, whose mean is taken. The optical mass is ne²/ε₀ωp², with ωp unscreened, so a measured plasma edge lies lower by about √ε∞. It has no enhancement by phonons. None of these functionals has the carriers' dynamical screening, which narrows a real doped crystal's gap, and only the hybrid has part of their exchange. The absorption edge is the lowest vertical transition that the carriers don't block, whether or not it's allowed, with no excitons or band tails. The band that holds no carriers is taken to shift as its edge does. The array folds host states near the valence edge onto each other, and the dopant's self-consistent potential mixes them. The scattering potential is the root-mean-square matrix element between those that first become nearly level, about 0.20 eV from the edge and 0.48 Å⁻¹ apart, times the cell's volume. Where a second band is nearly level at the same wavevector, the mean includes the element with it too, which may be zero by symmetry. In the Born approximation the rate of scattering between them goes as its square. It isn't a mobility, and says nothing of scattering between other states. It's left out where the dopant mixes them strongly with further levels.", "known_error": "The masses missed our check against measured plasma energies: for 10 pairs of host and dopant, HSE06's median error was 32%, and the meta-GGAs' 19 to 34%. In HSE06, Mo in In₂O₃ got no mass, and counts as a miss. P in Ge was within 1%, Sn in In₂O₃ about 10% too light, C in GaAs 45% too heavy, and Nb in SrTiO₃ 65% too light. Two labs' masses for Al in ZnO themselves differ by a factor of 1.8. The rise of the absorption edge, or of the Fermi level over the valence edge, missed our check: for 10 donors in oxides and GaN, HSE06's was always above the measured one, by a median of 0.24 eV, or 82%, and the meta-GGAs' by 0.23 to 0.29 eV. It had the right order in 39 of the 41 pairs of one lab's samples that differ by over 0.05 eV. The gap's narrowing by carriers missed our check: for Si in β-Ga₂O₃ and Zn in GaAs, HSE06 gave only about 12% of that inferred from measurements, and the meta-GGAs about 5%. In our tests on F in ZnO and Al in Si, a cutoff of 620 eV with finer grids moved the meta-GGAs' change of gap, Fermi level and mass by at most 1%. For Al in 54 atoms of Si, a finer k-mesh moved HSE06's by 3%, 1% and under 1%. The array's shape matters. For 147 dopants in two shapes of cell, scaled to one concentration, r²SCAN's change of gap differed by a median of 0.012 eV (28% of it), and for one in ten by over 0.04 eV, or more than its own size. Between two shapes of cell, for 120 donors and acceptors in r²SCAN, the dopant's effect on the Fermi level differed by a median of 0.006 eV (2% of its depth), and for one in ten by over 0.04 eV (9%). Its effect on the mass differed by under 4% of the mass for nine in ten. ", "r²SCAN, a meta-GGA": {"k_mesh": "3×3×3, through Γ", "spin": "It was run without spin.", "outcome": "Each dopant gives 1 free hole to the host's valence band, or 3.4×10²⁰ cm⁻³.", "gap_change_eV": -0.041, "conduction_edge": {"shift_eV": 0.037, "weight_kept_percent": 98, "on_the_dopant_percent": 0.4}, "valence_edge": {"shift_eV": 0.077, "weight_kept_percent": 93, "on_the_dopant_percent": 4.5}, "next_valleys": [{"band": "conduction", "at": "L", "from_the_edge_when_undoped_eV": 0.41, "change_eV": -0.01}], "free_holes": {"with_the_dopant": {"fermi_level_below_the_valence_edge_eV": 0.138, "fermi_level_below_the_conduction_edge_eV": 1.023, "absorption_edge's_rise_eV": 0.217, "optical_mass_in_electron_masses": 0.399, "unscreened_plasma_energy_eV": 1.09}, "undoped_in_a_uniform_background": {"gap_change_eV": 0.003, "fermi_level_below_the_valence_edge_eV": 0.143, "absorption_edge's_rise_eV": 0.265, "optical_mass_in_electron_masses": 0.388, "unscreened_plasma_energy_eV": 1.1}, "undoped_with_rigid_bands": {"fermi_level_below_the_valence_edge_eV": 0.143, "absorption_edge's_rise_eV": 0.263, "optical_mass_in_electron_masses": 0.387, "unscreened_plasma_energy_eV": 1.11, "states_at_the_fermi_level_per_eV_cm3": 3.7e+21}, "rigid_bands'_change_with_spin_orbit_coupling": {"fermi_level's_depth_eV": 0.086, "optical_mass_percent": 25}}, "band_at_the_fermi_surface": {"slope_over_the_undoped_band's": 0.97, "at_each_pair_of_k_points": [0.97, 0.97, 0.97, 0.97], "with_only_the_seven_nearest_put_down_to_the_array": 0.97, "with_the_array's_own_slowing": 0.9, "weight_kept_percent": 88, "on_the_dopant_percent": 5.1, "mostly_in_its_shell": "p", "on_the_replaced_atom_when_undoped_percent": 1.1}, "scattering_potential_for_holes_eV_ang3": 67.0}, "TASK, a meta-GGA made for band gaps": {"k_mesh": "3×3×3, through Γ", "spin": "It was run without spin.", "outcome": "Each dopant gives 1 free hole to the host's valence band, or 3.4×10²⁰ cm⁻³.", "gap_change_eV": -0.052, "conduction_edge": {"shift_eV": 0.036, "weight_kept_percent": 98, "on_the_dopant_percent": 0.4}, "valence_edge": {"shift_eV": 0.088, "weight_kept_percent": 92, "on_the_dopant_percent": 4.9, "split_between": [{"shift_eV": -0.451, "weight_percent": 7}, {"shift_eV": 0.088, "weight_percent": 92}]}, "next_valleys": [{"band": "conduction", "at": "L", "from_the_edge_when_undoped_eV": 0.338, "change_eV": -0.008}], "free_holes": {"with_the_dopant": {"fermi_level_below_the_valence_edge_eV": 0.144, "fermi_level_below_the_conduction_edge_eV": 1.635, "absorption_edge's_rise_eV": 0.205, "optical_mass_in_electron_masses": 0.391, "unscreened_plasma_energy_eV": 1.1}, "undoped_in_a_uniform_background": {"gap_change_eV": 0.004, "fermi_level_below_the_valence_edge_eV": 0.151, "absorption_edge's_rise_eV": 0.267, "optical_mass_in_electron_masses": 0.378, "unscreened_plasma_energy_eV": 1.12}, "undoped_with_rigid_bands": {"fermi_level_below_the_valence_edge_eV": 0.151, "absorption_edge's_rise_eV": 0.263, "optical_mass_in_electron_masses": 0.377, "unscreened_plasma_energy_eV": 1.12, "states_at_the_fermi_level_per_eV_cm3": 3.5e+21}}, "band_at_the_fermi_surface": {"slope_over_the_undoped_band's": 0.96, "at_each_pair_of_k_points": [0.96, 0.96, 0.97, 0.97], "with_only_the_seven_nearest_put_down_to_the_array": 0.96, "with_the_array's_own_slowing": 0.89, "weight_kept_percent": 87, "on_the_dopant_percent": 5.7, "mostly_in_its_shell": "p", "on_the_replaced_atom_when_undoped_percent": 1.2}, "scattering_potential_for_holes_eV_ang3": 68.0}, "LAK, a meta-GGA made for gaps and bonding": {"k_mesh": "3×3×3, through Γ", "spin": "It was run without spin.", "outcome": "Each dopant gives 1 free hole to the host's valence band, or 3.4×10²⁰ cm⁻³.", "gap_change_eV": -0.054, "conduction_edge": {"shift_eV": 0.033, "weight_kept_percent": 98, "on_the_dopant_percent": 0.4}, "valence_edge": {"shift_eV": 0.087, "weight_kept_percent": 91, "on_the_dopant_percent": 5.1, "split_between": [{"shift_eV": -0.409, "weight_percent": 8}, {"shift_eV": 0.087, "weight_percent": 91}]}, "next_valleys": [{"band": "conduction", "at": "L", "from_the_edge_when_undoped_eV": 0.271, "change_eV": -0.007}], "free_holes": {"with_the_dopant": {"fermi_level_below_the_valence_edge_eV": 0.135, "fermi_level_below_the_conduction_edge_eV": 1.497, "absorption_edge's_rise_eV": 0.191, "optical_mass_in_electron_masses": 0.419, "unscreened_plasma_energy_eV": 1.06}, "undoped_in_a_uniform_background": {"gap_change_eV": 0.0, "fermi_level_below_the_valence_edge_eV": 0.141, "absorption_edge's_rise_eV": 0.252, "optical_mass_in_electron_masses": 0.403, "unscreened_plasma_energy_eV": 1.08}, "undoped_with_rigid_bands": {"fermi_level_below_the_valence_edge_eV": 0.141, "absorption_edge's_rise_eV": 0.252, "optical_mass_in_electron_masses": 0.402, "unscreened_plasma_energy_eV": 1.08, "states_at_the_fermi_level_per_eV_cm3": 3.7e+21}}, "band_at_the_fermi_surface": {"slope_over_the_undoped_band's": 0.96, "at_each_pair_of_k_points": [0.96, 0.95, 0.96, 0.96], "with_only_the_seven_nearest_put_down_to_the_array": 0.95, "with_the_array's_own_slowing": 0.87, "weight_kept_percent": 86, "on_the_dopant_percent": 6.0, "mostly_in_its_shell": "p", "on_the_replaced_atom_when_undoped_percent": 1.1}, "scattering_potential_for_holes_eV_ang3": 68.0}, "no_result": {"HSE06": "It wasn't run in this cell."}, "agreement": "The methods agree on the number of free carriers. At the undoped lattice the gap narrows in r²SCAN, TASK and LAK. Against the rigid bands', the optical mass changes by no more than 8% in r²SCAN, TASK and LAK."}, "run_times": ["PBEsol relaxation of a doped cell in VASP, 6 runs (64 atoms): 201 to 381 s each on 8 vCPUs (AMD EPYC, Intel Xeon).", "r²SCAN relaxation of a doped cell in VASP, 4 runs (64 to 128 atoms): 1,723 to 6,807 s each on 32 vCPUs (AMD EPYC, Intel Xeon).", "r²SCAN bands of the doped cell in VASP (128 atoms): 4,104 s on 32 vCPUs (AMD EPYC).", "r²SCAN bands of the undoped cell in VASP (128 atoms): 3,652 s on 32 vCPUs (AMD EPYC).", "r²SCAN bands of the undoped cell with carriers in a uniform background in VASP (128 atoms): 3,106 s on 32 vCPUs (AMD EPYC).", "TASK bands of the doped cell in VASP (128 atoms): 2,808 s on 32 vCPUs (Intel Xeon).", "TASK bands of the undoped cell in VASP (128 atoms): 3,306 s on 32 vCPUs (Intel Xeon).", "TASK bands of the undoped cell with carriers in a uniform background in VASP (128 atoms): 3,609 s on 32 vCPUs (AMD EPYC).", "LAK bands of the doped cell in VASP (128 atoms): 3,345 s on 32 vCPUs (AMD EPYC).", "LAK bands of the undoped cell in VASP (128 atoms): 3,449 s on 32 vCPUs (AMD EPYC).", "LAK bands of the undoped cell with carriers in a uniform background in VASP (128 atoms): 2,603 s on 32 vCPUs (AMD EPYC).", "r²SCAN stress of the doped cell in VASP (128 atoms): 2,816 s on 32 vCPUs (AMD EPYC).", "r²SCAN stress of the undoped cell in VASP (128 atoms): 3,345 s on 32 vCPUs (AMD EPYC)."]}